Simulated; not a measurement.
{"formula": "RuGe", "space_group": "Pm-3m", "property": "plasma frequency and Fermi velocity", "method": {"name": "r²SCAN", "program": "The DFT code and BoltzTraP2 26.3.1", "known_error": "In our tests on 28 metals, its plasma frequencies missed the measured ones by 13% in the median and were mostly too high, most of all in the magnets Fe and FeSn, at 1.7 and 2.6 times the measured."}, "notes": ["BoltzTraP2 interpolated the bands from 4324 irreducible k-points. The sums over the Fermi surface are at 300 K, without spin–orbit coupling. The plasma frequency is Drude's, unscreened. All electrons are taken to have one mean free path λ, which isn't calculated. Correlations that make electrons heavier are left out."], "caution": "The crystal's structure or ground state is in some doubt; see the notes after the results.", "values": {"plasma_frequency_eV": 6.52, "rms_fermi_velocity_1e5_m_per_s": 11.2, "resistivity_times_mean_free_path_1e-16_ohm_m2": 13.4}, "structure": {"cell": {"a": 3.009}, "sites": [["Ru", "1a", 0, 0, 0], ["Ge", "1b", 0.5, 0.5, 0.5]], "relaxed_in": "r²SCAN", "starting_structure": "a calculated one from the Open Quantum Materials Database"}, "ground_state": {"method": "r²SCAN", "program": "dft", "energy_above_hull_meV_per_atom": 57, "magnetic_order": "none"}, "notes_on_the_results": {"notes": ["On their own k-mesh, these sums have 0.18 states per eV and atom at the Fermi level.", "The remaining notes are on the crystal's structure and ground state.", "Another structure of this formula, one from the Materials Project in space group P2_13, lies 50 meV per atom below the crystal."]}, "run_times": {"this_property": ["r²SCAN single point with band energies, 9 runs (2 atoms, 1,458 k-points): from 5 s (bands at 320 k-points) to 20 s (bands at 4,324 k-points) on 4 vCPUs (AMD EPYC), summing to 73 s.", "BoltzTraP2, band interpolation and Boltzmann transport, 4 runs (2 atoms, 3 bands): from 7 s (110 irreducible k-points) to 46 s (1,632 irreducible k-points) on 4 vCPUs (AMD EPYC), summing to 70 s.", "BoltzTraP2, band interpolation and Boltzmann transport (2 atoms, 3 bands, 4,324 irreducible k-points): 3.5 min on 32 vCPUs (AMD EPYC).", "Together these used 2.1 vCPU-hours."]}}